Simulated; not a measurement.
{"formula": "C18H28FeN14O2Se2", "space_group": "P-1", "property": "refractive index and optical absorption", "method": {"name": "r²SCAN+rVV10 by independent particles, moved to HSE06's gap, without excitons, local fields, phonons or spin–orbit coupling", "program": "dft"}, "notes": ["Local fields would lower the index and the absorption most for light polarised perpendicular to its layers. In our tests on four layered semiconductors, that index less the one within the layers was 0.2 to 0.6 too high, so a large birefringence may be half the real one, and a small one many times too small or of the wrong sign.", "The onsets share the error of HSE06's gap. In our tests on eight compounds of Cr, Fe, Co or Ni without moments, HSE06's gap was always wider than the measured one, by 0.5 to 2.3 eV, about as much as it lay above plain r²SCAN's.", "Coordinates of k are in the reciprocal axes of the conventional cell.", "The remaining notes are on the crystal's structure and ground state.", "The gap in r²SCAN+rVV10 is typically 20 to 30% too narrow, by our tests."], "caution": "Some of these results are doubtful; see the notes after them.", "structure": {"cell": {"a": 7.381, "b": 9.149, "c": 10.219, "alpha": 114.76, "beta": 91.77, "gamma": 96.06}, "sites": [["Fe", "1a", 0, 0, 0], ["C", "2i", 0.0758, 0.8258, 0.6904], ["C", "2i", 0.1502, 0.7047, 0.0013], ["C", "2i", 0.1571, 0.0793, 0.7696], ["C", "2i", 0.2648, 0.0824, 0.5398], ["C", "2i", 0.2983, 0.269, 0.1568], ["C", "2i", 0.3842, 0.049, 0.1409], ["C", "2i", 0.4082, 0.5038, 0.5322], ["C", "2i", 0.4259, 0.544, 0.6924], ["C", "2i", 0.4711, 0.0845, 0.5362], ["O", "2i", 0.0166, 0.5697, 0.3121], ["N", "2i", 0.0741, 0.8013, 0.9826], ["N", "2i", 0.0859, 0.9673, 0.8111], ["N", "2i", 0.1348, 0.8454, 0.5775], ["N", "2i", 0.1866, 0.0072, 0.6296], ["N", "2i", 0.2429, 0.1098, 0.1005], ["N", "2i", 0.4638, 0.2999, 0.2257], ["N", "2i", 0.4795, 0.8391, 0.7824], ["H", "2i", -0.0652, 0.4251, 0.7733], ["H", "2i", 0.0274, 0.7082, 0.6868], ["H", "2i", 0.0756, 0.6679, 0.3928], ["H", "2i", 0.1849, 0.2088, 0.8353], ["H", "2i", 0.1962, 0.0146, 0.4312], ["H", "2i", 0.2272, 0.2052, 0.5834], ["H", "2i", 0.2222, 0.3603, 0.1503], ["H", "2i", 0.2922, 0.5471, 0.735], ["H", "2i", 0.3211, 0.387, 0.4775], ["H", "2i", 0.3347, 0.5932, 0.5153], ["H", "2i", 0.3877, 0.922, 0.1128], ["H", "2i", 0.4636, 0.8509, 0.3533], ["H", "2i", 0.4832, 0.8446, 0.5232], ["H", "2i", 0.4948, 0.455, 0.7133], ["Se", "2i", 0.2889, 0.5745, 0.0357]], "relaxed_in": "r²SCAN+rVV10", "starting_structure": "a measured one from the Crystallography Open Database"}, "values": {"refractive_index_at_long_wavelengths": 1.77, "electronic_permittivity": 3.12, "refractive_index_at_589_nm": 1.8, "refractive_index_at_589_nm_by_polarisation": {"at 39° from c": 1.7, "at 52° from a": 1.75, "at 21° from b": 1.95}, "birefringence_at_long_wavelengths": 0.217, "birefringence_at_589_nm": 0.243, "abbe_number": 27, "onset_of_direct_absorption_at_1_per_μm_eV": 4.08, "onset_above_band_gap_eV": 0.07, "onset_of_direct_absorption_at_10_per_μm_eV": 4.92, "direct_absorption_at_589_nm_per_μm": 0, "efficiency_of_an_ideal_solar_cell_0.5_μm_thick_by_direct_absorption_percent": 0.0}, "ground_state": {"method": "r²SCAN+rVV10", "program": "dft", "energy_above_hull_meV_per_atom": 198, "magnetic_order": "none"}, "notes_on_the_results": {"notes": ["The shift to HSE06's gap, of 1.33 eV, is probably set by d or f levels. It would then be false for the other transitions, and this spectrum far from the real one.", "Every transition is moved up by 1.33 eV, which makes the least direct gap 4.01 eV, as in HSE06. That is also its band gap.", "The transition across r²SCAN+rVV10's least direct gap, at the zone-boundary point k = (0.5, 0, 0), is forbidden or nearly so: its Kane energy 2|p|²/m is under 0.01 eV. The first transition at that point whose mean Kane energy is 1 eV or more lies 1.01 eV higher.", "Some polarisation reaches 1 per μm at 4.05 eV, and at 4.23 eV all of them do, a spread of 0.18 eV. The first polarisation lies at 30° from a and the last at 51° from c, 82° apart.", "Up to 11 eV, the mean ε₂, smoothed, has peaks of 2.4 at 5.3 eV, 3.6 at 7.2 eV, 3.4 at 7.9 eV and 1.9 at 9.9 eV.", "If this gap lies between the filled and the empty d levels of Fe, HSE06 may overstate it, since in pyrite it sets such levels over 1 eV farther apart than GW does (Zhang and Jiang, 2021, Front. Chem. 9, 747972). The onsets would then be too high, and the index too low.", "The remaining notes are on the crystal's structure and ground state.", "Its volume ends 10% smaller than in the measured structure from which it began. The calculation leaves out thermal and zero-point expansion.", "An atom of Fe has a shortest bond of 1.89 Å, against 2.14 in the starting structure. So it may have ended in a lower spin state than the real crystal's, and then the structure, moments and gap aren't the real one's."], "on_the_method": {"known_error": "In our test on pyrite, in which so large a shift was set by d levels, this method put the edge of absorption over 1 eV too high."}}, "run_times": {"this_property": ["HSE06 single point with band energies (65 atoms, 18 k-points, bands at 6 k-points): 60 s on 32 vCPUs (AMD EPYC).", "r²SCAN+rVV10 single point with independent-particle optics, 2 runs (65 atoms, 36 k-points): 47 s (1 k-point for the optics, 95 empty bands) and 14 min (158 empty bands) on 16 vCPUs (AMD EPYC).", "Together these used 4.4 vCPU-hours."]}}